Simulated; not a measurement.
{"film": "amorphous Ga–Zn oxide (Ga:Zn = 1:1)", "defect": "one added H", "method": "Plane-wave PAW DFT in VASP 6.6.1, with the potentials In_d, Ga_d_GW, Zn, O and H, at 450 eV, in a periodic amorphous cell of about 72 metal atoms, made self-consistent at the one k-point (¼, ¼, ¼). Each run begins with a rough one in PBEsol, which in a charged cell gives a BRMIX warning, as it starts from neutral atoms. Every run is a single point at a structure that r²SCAN relaxed in our DFT code, in a cell that a learned potential had quenched. A defect's structure is a minimum from a search about one site. It needn't be the lowest there, nor its charge the stable one. The cell has one defect for about 100 O, and a uniform background cancels any charge. Its O are matched to the perfect film's by the least movement, which also names any vacant site, and a distance from the defect is from the nearest of that site and its H. The O K edge is the absorption of X-rays by one O's 1s electron, in the dipole approximation, as the mean of three polarisations. The cell is made self-consistent, without spin, with a whole 1s electron or half of one taken from that O and from the cell, in the meta-GGA r²SCAN or LAK. With that density held, the empty levels are found at four special k-points. A line's energy is its level, plus the cost in total energy of the whole hole in the same functional, plus one constant for each method, which puts crystalline ZnO's highest peak at 537.6 eV, the median of seven published spectra, which span 1.1 eV. Lines are Gaussians, 1 eV wide at half height, and there are no vibrations or excitations of a second electron. Everything is for 528 to 548 eV. The edge is where the cross-section first reaches 0.25 Mb, the mean energy is weighted by it, and a peak is a maximum that stands out by 3% of the highest. An initial-state shift is the depth of r²SCAN's 1s level with no hole, less the mean in the perfect cell. For that, the levels of the half of the atoms that lie furthest from the defect are aligned with the perfect cell's. The O is the hydroxyl's, or at a vacancy the one within 4 Å whose level the vacancy changes most, up or down. It's compared with the O at the same site of the perfect film. A film's spectrum would be the mean over all its O. The initial-state shifts aren't corrected for the charged defect's periodic images or background. In, Ga and Zn count as bonded to O within 2.65, 2.35 and 2.5 Å, and to H within 2.45, 2.2 and 2.25, and H to O within 1.3.", "film's_making": "The film is modelled by 8 cubic, periodic and stoichiometric cells of 162 atoms, with no surface and no hydrogen of their own. A learned potential cooled each from a melt, at 10 K/ps from 1,900 to 700 K, at no pressure. r²SCAN relaxed the cells to zero pressure, though a cube keeps a shear stress of about 1 GPa, and aged them: it put a vacancy (neutral, and +2) or a proton at each O, or a hydride beside each metal atom, relaxed, undid that and relaxed again, and kept any form that was over 0.04 eV lower with no O–O or metal–metal bond. A wider search can still find lower ones. A sputtered or ALD film isn't made so, and its structure may differ.", "known_errors": "At three sites in r²SCAN with a whole hole, a 3×3×3 mesh in place of the four k-points changed the cross-section by 1% on average, and moved the edge and peaks by at most 0.1 eV, though a faint peak can come or go. No larger cell was tried, and no second code has repeated a spectrum.", "lab_check": "Six measured peaks of crystalline β-Ga₂O₃, In₂O₃ and Mg(OH)₂ were compared with our nearest ones. On the scale that we had fixed beforehand, from the highest peaks of ZnO and MgO, r²SCAN's with a whole hole were 1.0 eV off on average, or 30% of the peaks' spacing, which misses our bar of 15%. That matched different peaks of MgO, so after seeing the spectra we set the scale here on ZnO alone. On it the miss is 0.5 eV (15%) with a whole hole in either functional, which is no fresh test. Half a hole does as well on the oxides, but gives no separate first peak in the hydroxide. The heights weren't checked, and we found no measured spectrum of a film like these or of a defect.", "series": "O K edges: added H atoms in amorphous Ga–Zn oxide (Ga:Zn = 1:1)", "cell": {"name": "cell 3, site 78", "atoms_with_no_defect": "Ga36 Zn36 O90", "side_Å": 12.71, "film's_density_g/cm³": 5.17}, "charge": "+1", "hydrogen_is": "a hydroxyl", "atoms_within_4_Å_of_the_defect_or_described_below,_by_their_numbers_in_this_cell,_xyz_in_Å": "H 162: 0.00 0.00 0.00; O 156: -0.86 0.08 0.47; O 141: 1.07 -0.86 -1.47; Zn 43: -2.05 -0.54 -1.21; Zn 56: -0.83 1.92 1.35; Zn 68: -0.64 -1.19 2.10; O 95: 2.79 0.85 -0.17; O 78: 0.44 2.93 0.31; Ga 6: 0.02 -2.25 -2.01; Zn 46: 1.77 2.29 -0.89; Ga 17: 2.83 -0.76 -1.00; O 133: -1.00 -0.78 -2.92; Zn 38: 0.58 0.25 -3.19; O 81: 1.02 -2.07 2.33; O 100: -1.73 -2.58 -1.21; O 91: 1.07 1.97 -2.77; Zn 48: 1.45 -3.20 0.85; O 154: -2.29 -2.23 1.90; O 157: 3.00 -2.34 -0.03; O 139: -3.54 0.61 -1.41; O 72: -0.95 -0.20 3.80; O 115: -0.09 2.46 3.12; O 152: 0.82 -3.78 -1.00", "O": "atom 156", "is": "a hydroxyl's O", "neighbours_(and_how_many_O_each_metal_has)": "Zn at 2.04 Å (4 O), Zn at 2.08 Å (4 O), Zn at 2.15 Å (4 O); H at 0.983 Å", "from_the_defect_Å": 0.98, "in_the_perfect_film": "Zn at 1.89 Å (4 O), Zn at 1.90 Å (4 O), Zn at 1.91 Å (4 O)", "moved_from_there_Å": 0.4, "initial-state_shift_in_r²SCAN_eV": 1.09, "of_which_the_change_from_the_perfect_film_eV": 1.89, "absorption_in_the_perfect_film": {"cross-section_in_Mb_at_every_0.5_eV_from_528_eV": {"r²SCAN, whole hole": "0.00 0.00 0.00 0.00 0.00 0.01 0.05 0.15 0.31 0.52 0.88 1.07 0.95 0.91 1.00 0.93 0.81 0.78 0.68 0.53 0.45 0.46 0.49 0.49 0.50 0.50 0.46 0.43 0.39 0.38 0.38 0.35 0.33 0.34 0.39 0.45 0.48 0.45 0.42 0.39 0.38", "r²SCAN, half a hole": "0.00 0.00 0.00 0.00 0.02 0.05 0.11 0.19 0.27 0.47 0.72 0.81 0.83 0.96 1.08 1.08 1.13 1.13 0.90 0.67 0.59 0.62 0.61 0.61 0.63 0.62 0.58 0.51 0.48 0.47 0.44 0.40 0.38 0.41 0.48 0.54 0.54 0.50 0.45 0.42 0.41", "LAK, whole hole": "0.00 0.00 0.00 0.00 0.00 0.02 0.08 0.22 0.41 0.68 1.01 1.03 0.88 0.87 0.91 0.83 0.76 0.76 0.65 0.49 0.42 0.45 0.47 0.47 0.49 0.48 0.44 0.40 0.36 0.36 0.36 0.34 0.32 0.33 0.39 0.45 0.46 0.43 0.41 0.38 0.37"}, "peaks_in_eV_(and_Mb)": {"r²SCAN, whole hole": "533.5 (1.07), 535.1 (1.00), 540.2 (0.50), 545.9 (0.48)", "r²SCAN, half a hole": "536.2 (1.16), 540.1 (0.64), 545.7 (0.55)", "LAK, whole hole": "533.2 (1.08), 534.9 (0.91), 540.1 (0.50), 545.8 (0.46)"}, "edge_eV": {"r²SCAN, whole hole": 531.81, "r²SCAN, half a hole": 531.91, "LAK, whole hole": 531.59}, "mean_energy_eV": {"r²SCAN, whole hole": 538.53, "r²SCAN, half a hole": 538.77, "LAK, whole hole": 538.38}}, "absorption_with_the_defect": {"cross-section_in_Mb_at_every_0.5_eV_from_528_eV": {"r²SCAN, whole hole": "0.00 0.00 0.00 0.00 0.00 0.00 0.00 0.00 0.00 0.00 0.02 0.10 0.29 0.55 0.88 1.25 1.34 1.47 1.72 1.59 1.24 1.02 0.85 0.60 0.50 0.55 0.56 0.48 0.40 0.36 0.31 0.31 0.33 0.35 0.36 0.34 0.32 0.32 0.33 0.38 0.41", "r²SCAN, half a hole": "0.00 0.00 0.00 0.00 0.00 0.00 0.00 0.00 0.00 0.01 0.05 0.12 0.22 0.36 0.63 0.83 0.86 0.97 1.21 1.38 1.49 1.63 1.42 0.99 0.86 0.89 0.82 0.74 0.67 0.56 0.46 0.44 0.45 0.48 0.46 0.39 0.36 0.37 0.41 0.46 0.46", "LAK, whole hole": "0.00 0.00 0.00 0.00 0.00 0.00 0.00 0.00 0.00 0.01 0.03 0.12 0.33 0.62 0.97 1.31 1.37 1.52 1.72 1.46 1.07 0.91 0.82 0.60 0.49 0.52 0.53 0.46 0.39 0.36 0.33 0.32 0.33 0.34 0.35 0.33 0.32 0.32 0.33 0.37 0.41"}, "peaks_in_eV_(and_Mb)": {"r²SCAN, whole hole": "537.1 (1.73), 540.8 (0.57)", "r²SCAN, half a hole": "538.5 (1.63)", "LAK, whole hole": "537.0 (1.72)"}, "edge_eV": {"r²SCAN, whole hole": 533.92, "r²SCAN, half a hole": 534.12, "LAK, whole hole": 533.85}, "mean_energy_eV": {"r²SCAN, whole hole": 539.08, "r²SCAN, half a hole": 539.84, "LAK, whole hole": 539.02}}, "change_from_the_perfect_film_eV": {"edge": {"r²SCAN, whole hole": 2.11, "r²SCAN, half a hole": 2.22, "LAK, whole hole": 2.26}, "mean energy": {"r²SCAN, whole hole": 0.55, "r²SCAN, half a hole": 1.07, "LAK, whole hole": 0.64}}, "run_times": ["r²SCAN ground state, with core levels and field gradients, in VASP, 2 runs (162 to 163 atoms): 385 to 532 s each on 16 vCPUs (Intel Xeon).", "r²SCAN single point with a core hole, and its absorption at that density, in VASP, 2 runs (162 to 163 atoms): 1,647 to 1,695 s each on 16 vCPUs (AMD EPYC, Intel Xeon).", "r²SCAN single point with half a core hole, and its absorption at that density, in VASP, 2 runs (162 to 163 atoms): 1,123 to 1,611 s each on 16 vCPUs (AMD EPYC, Intel Xeon).", "LAK single point with a core hole, and its absorption at that density, in VASP, 2 runs (162 to 163 atoms): 1,673 to 1,764 s each on 16 vCPUs (AMD EPYC).", "LAK ground state, with core levels and field gradients, in VASP, 2 runs (162 to 163 atoms): 468 to 584 s each on 16 vCPUs (Intel Xeon)."]}